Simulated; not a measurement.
{"formula": "K2PtTe3O12", "space_group": "R-3m", "property": "refractive index and optical absorption", "method": {"name": "r²SCAN by independent particles, moved to HSE06's gap, without excitons, local fields, phonons or spin–orbit coupling", "program": "dft", "known_error": "In our tests on 54 crystals with direct gaps over 1.2 eV, it missed the refractive index measured below the gap by 3% on average, while Abbe numbers were about a quarter too high, and absorption near the edge was often only half the measured."}, "notes": ["If p, d or f levels of Pt and Te form a band edge, spin–orbit coupling mixes them, which can brighten a weak or forbidden transition, though not one that parity forbids.", "If this gap lies between the filled and the empty d levels of Pt, excitations within that shell can absorb light far below it.", "The onsets share the error of HSE06's gap. We have no test on such crystals, and in our tests on nine compounds of Pd, Pt or Ir without moments, none an oxide, fluoride or chloride, HSE06 missed the measured gap by 0.3 eV on average, either way.", "The remaining notes are on the crystal's structure and ground state.", "In our tests on compounds of Rh, Ir, Pd, Pt or Au with oxygen or a halogen, the gap in r²SCAN was typically 30 to 50% narrower than HSE06's, which may itself be too wide.", "With spin–orbit coupling a gap in r²SCAN is usually too narrow, so it needn't be nearer the real one than the gap without."], "caution": "Some of these results are doubtful; see the notes after them.", "values": {"refractive_index_at_long_wavelengths": 1.97, "electronic_permittivity": 3.87, "refractive_index_at_589_nm": 2.03, "refractive_index_at_589_nm_by_polarisation": {"across c": 2.01, "along c": 2.07}, "birefringence_at_long_wavelengths": 0.04, "birefringence_at_589_nm": 0.055, "abbe_number": 20, "onset_of_direct_absorption_at_1_per_μm_eV": 3.41, "onset_above_band_gap_eV": 0.59, "onset_of_direct_absorption_at_10_per_μm_eV": 4.17, "direct_absorption_at_589_nm_per_μm": 0, "efficiency_of_an_ideal_solar_cell_0.5_μm_thick_by_direct_absorption_percent": 2.0}, "structure": {"cell": {"a": 7.224, "c": 16.973}, "sites": [["K", "6c", 0, 0, 0.3719], ["Pt", "3a", 0, 0, 0], ["Te", "9d", 0.5, 0, 0.5], ["O", "18h", 0.1311, 0.8689, 0.1889], ["O", "18h", 0.1395, 0.8605, 0.9428]], "relaxed_in": "r²SCAN", "starting_structure": "a guess, made by putting other elements into another crystal's structure, and relaxing or resizing it with learned potentials"}, "ground_state": {"method": "r²SCAN", "program": "dft", "energy_above_hull_meV_per_atom": 0, "magnetic_order": "none"}, "notes_on_the_results": {"notes": ["Every transition is moved up by 1.12 eV, which makes the least direct gap 2.82 eV, as in HSE06. That is also its band gap.", "The transition across r²SCAN's least direct gap, at Γ, is forbidden or nearly so: its Kane energy 2|p|²/m is under 0.01 eV. The first transition at that point whose mean Kane energy is 1 eV or more lies 1.92 eV higher.", "Direct absorption that is under 1 per μm, but can still matter in a thick piece, begins at the least direct gap of 2.82 eV.", "The polarisations' onsets lie close together: their spread, from where one reaches 1 per μm to where all do, is 0.07 eV.", "Up to 10 eV, the mean ε₂, smoothed by 0.1 eV, has peaks of 1.7 at 4.3 eV, 4.7 at 6.0 eV and 2.8 at 8.0 eV.", "Sunlight (AM1.5G) offers 2.9 mA/cm² above the band gap of 2.82 eV, of which a film 500 nm thick on a mirror, with no reflection at its front, absorbs 0.9. With only the radiative loss of a perfect absorber with that gap, a film's efficiency would be 2.0%.", "Spin–orbit coupling, which is left out, narrows the least direct gap by 0.15 eV, and may move the onsets by as much. The Abbe number would be lower, with the edge so near to blue light."]}, "run_times": {"this_property": ["HSE06 single point with band energies (18 atoms, 50 k-points, bands at 3 k-points): 26 s on 16 vCPUs (AMD EPYC).", "r²SCAN single point with independent-particle optics (18 atoms, 4×4×4 k-mesh, 138 bands, k·p interpolation between the k-points): 41 s on 4 vCPUs (Intel Xeon).", "r²SCAN single point with independent-particle optics (18 atoms, 4×4×4 k-mesh, 1 k-point for the optics, 32 empty bands): 12 s on 4 vCPUs (AMD EPYC).", "Together these used 10 vCPU-minutes."]}}